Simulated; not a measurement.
{"formula": "KNiCoF6", "space_group": "C2", "property": "refractive index and optical absorption", "method": {"name": "r²SCAN+U by independent particles, moved to HSE06's gap, without excitons, local fields, phonons or spin–orbit coupling", "program": "dft", "known_error": "We have no test on magnets, and in our tests on 54 other crystals with direct gaps over 1.2 eV, it missed the refractive index measured below the gap by 3% on average."}, "notes": ["Those differ slightly, which adds to the error of any difference between the runs, and can by itself fail a check.", "In a magnet one shift for all transitions is crude, and those within an ion's own shell, which colour many such crystals, are missing.", "The onsets share the error of HSE06's gap. In our tests on 44 magnetic insulators of 3d metals, HSE06 missed the measured gap, mostly an edge of absorption, by 0.7 eV on average, and was usually too wide.", "The remaining notes are on the crystal's structure and ground state.", "The crystal's structure is within 0.1 Å of space group P312.", "In our tests on five chlorides and bromides, the gap in r²SCAN with a U was up to 1.5 eV too narrow. We have tested no fluoride, whose gap may be several eV too narrow.", "r²SCAN+U can choose the wrong magnetic order, or give one to a crystal that really has none.", "With a U, an order of the d orbitals can distort a crystal far more than it really does."], "caution": "The crystal's structure or ground state is in some doubt; see the notes after the results.", "structure": {"cell": {"a": 5.233, "b": 9.112, "c": 5.692, "beta": 90.12}, "sites": [["K", "2a", 0, 0, 0], ["Ni", "2b", 0, 0.6688, 0.5], ["Co", "2b", 0, 0.3337, 0.5], ["F", "4c", 0.1258, 0.4942, 0.6842], ["F", "4c", 0.1751, 0.1899, 0.6854], ["F", "4c", 0.1942, 0.8143, 0.6915]], "relaxed_in": "r²SCAN+U (U = 2.4 eV on Ni and 2.3 eV on Co)", "starting_structure": "a guess, made by putting other elements into another crystal's structure, and relaxing or resizing it with learned potentials"}, "values": {"refractive_index_at_long_wavelengths": 1.5, "electronic_permittivity": 2.25, "refractive_index_at_589_nm": 1.53, "refractive_index_at_589_nm_by_polarisation": {"at 13° from c": 1.49, "at 13° from a": 1.54, "along b": 1.56}, "birefringence_at_long_wavelengths": 0.052, "birefringence_at_589_nm": 0.068, "abbe_number": 17, "onset_of_direct_absorption_at_1_per_μm_eV": 3.11, "onset_above_band_gap_eV": 0.02, "onset_of_direct_absorption_at_10_per_μm_eV": 3.3, "direct_absorption_at_589_nm_per_μm": 0, "efficiency_of_an_ideal_solar_cell_0.5_μm_thick_by_direct_absorption_percent": 2.7}, "ground_state": {"method": "r²SCAN+U", "program": "dft", "energy_above_hull_meV_per_atom": 34, "magnetic_order": "antiferromagnetic"}, "notes_on_the_results": {"notes": ["Every transition is moved up by 1.13 eV, which makes the least direct gap 3.11 eV, as in HSE06. That is also its band gap, to within 0.02 eV.", "The transition across r²SCAN+U's least direct gap is forbidden or nearly so: its Kane energy 2|p|²/m is under 0.01 eV. No transition at that point up to 3.0 eV higher has a mean Kane energy of 1 eV.", "Some polarisation reaches 1 per μm at 3.11 eV, and at 3.20 eV all of them do, a spread of 0.08 eV. The first polarisation lies nearly perpendicular to the bc plane and the last at 11° from c, 86° apart.", "Up to 10 eV, the mean ε₂, smoothed by 0.1 eV, has 6 peaks, of which the lowest in energy and the most prominent are 0.67 at 3.3 eV, 0.99 at 5.4 eV, 1.3 at 6.3 eV and 1.2 at 8.7 eV.", "The mean indices, the absorption, its onsets and the efficiency are from n and k averaged over the three principal polarisations, whose permittivities are the eigenvalues of the complex tensor. The electronic permittivity is the mean of those eigenvalues in the static limit, and so needn't be the mean index squared.", "Sunlight (AM1.5G) offers 1.4 mA/cm² above the band gap of 3.10 eV, of which a film 500 nm thick on a mirror, with no reflection at its front, absorbs 1.0. With only the radiative loss of a perfect absorber with that gap, a film's efficiency would be 2.7%.", "The remaining notes are on the crystal's structure and ground state.", "The crystal's relaxation began in space group P312 with 9 atoms in the primitive cell, and didn't keep that symmetry."]}, "run_times": {"this_property": ["HSE06 single point with band energies (18 atoms, 36 k-points, bands at 6 k-points, spin-polarised): 2.5 min on 16 vCPUs (Intel Xeon).", "PBEsol+U single point (18 atoms, 12 k-points, spin-polarised): 12 s on 4 vCPUs (Intel Xeon).", "PBEsol+U single point (18 atoms, 12 k-points, spin-polarised): 13 s on 16 vCPUs (Intel Xeon).", "PBEsol+U search for the lowest filling of the orbitals (18 atoms, 12 k-points, spin-polarised, light settings): 77 s on 4 vCPUs (Intel Xeon).", "HSE06 single point with band energies (18 atoms, 36 k-points, bands at 6 k-points, spin-polarised): 19 min on 16 vCPUs (Intel Xeon).", "r²SCAN+U single point with independent-particle optics, 2 runs (18 atoms, 144 k-points, spin-polarised): 6.1 min (1 k-point for the optics, 47 empty bands) and 37 min (77 empty bands, k·p interpolation between the k-points) on 16 vCPUs (Intel Xeon).", "Together these used 17 vCPU-hours."]}}